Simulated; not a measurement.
{"material": "Ni(111) on VC(001) (rock salt structure)", "family": "metal films on conducting carbides and nitrides", "design": {"metal": "Ni(111)", "substrate": "VC(001)"}, "interface": "Ni(111) on VC(001) (rock salt structure)", "metal_structure": "fcc", "model": "A clean film on a clean face, at 0 K. It is strained to a common cell with at least six of its atoms to a layer, and never to a smaller one or a multiple of that, even where the two lattices match, so it usually meets the face at many different sites. The work of adhesion is the work to part them, or twice the metal's surface energy if that is less. The contact angle follows from it by the Young–Dupré equation.", "method": "r²SCAN+rVV10 with PAW at 450 eV, in the DFT code. The learned potential PET-MAD searched for the face's reconstruction and the film's placing, and DFT relaxed the lowest that it found, with the ceramic's lower half held and the film's outer layers rigid. There is no dipole correction. Each material's crystal and surface energy, and an insulator's band edges, were calculated once beforehand, and aren't among this design's timed runs.", "check_against_measurements": {"summary": "The work of adhesion was compared with published wetting, mostly read at second hand (Samsonov 1980, Xiao 1996, Nicholas 1998, Frage 2002, and others). Nearly all is of liquid drops, whose works were divided by 0.78, the median ratio of the liquids' measured tensions to the calculated surface energies. Only six pairs on these crystals were scored, too few for a verdict. Changes between Ag, Cu, Co and Ni on TiN were 0.89 J/m² off, against 1.68 for predicting none. The one change of substrate was 2.7 J/m² off, against a single doubtful angle for Co on ZrN, so the least change is supported only for a change of metal. On TiN and TiC, Ag, Cu, Co and Sn came out 0.5 to 1.2 J/m² too high. Pairs that reacted in the laboratory or were disputed were left out, though some are allowed here, such as Co on TiC. The angle was not scored, and the height is unchecked. Those six are all on the rock salt structure. Two that were found later, Cu on Mo₂C and Ag on Ti₂SnC, were missed by 0.1 and 0.2 J/m². The second was calculated to wet fully, so its value is just twice silver's surface energy. The other structures are unchecked, as are films of Sb, Bi and compounds.", "properties": {"work of adhesion": {"bar": "missed, with an error in a change of 1.30 J/m² where at most 0.45 was allowed, on 4 independent changes where 8 were needed", "least_change_taken_as_resolved": "1.5 J/m²"}}}, "warnings": ["The pair was screened for reactions by a potential with no spin, which can miss this metal's."], "work_of_adhesion_J_per_m2": 3.4, "work_to_part_J_per_m2": 3.4, "work_to_part_before_sides_relax_J_per_m2": 3.88, "work_to_part_by_PET_MAD_J_per_m2": 3.16, "given_back_as_sides_relax_J_per_m2": {"film": 0.11, "ceramic": 0.36}, "contact_angle_degrees": 68, "metal_surface_energy_J_per_m2": 2.47, "ceramic_surface_energy_mean_of_both_faces_J_per_m2": 1.71, "first_layer_above_highest_ceramic_atom_angstrom": 1.72, "first_layer_to_nearest_ceramic_atom": {"Ni–C": {"least_angstrom": 2.03, "mean_angstrom": 2.09, "film_atoms": 12, "film_atoms_near_the_least": 12, "near_means_within_angstrom": 0.35}, "Ni–V": {"least_angstrom": 2.43, "mean_angstrom": 2.46, "film_atoms": 12, "film_atoms_near_the_least": 12, "near_means_within_angstrom": 0.35}}, "in_the_top_angstrom_of_a_cell_of_the_bare_face": "1 C and 1 V", "area_angstrom2": 59.9, "film_principal_strains": [0.0216, -0.0603], "angle_as_laid_between_film_shortest_in_plane_bond_and_face_shortest_repeat_degrees": 11.3, "k_mesh": [4, 3, 1], "structure_relaxed_by_PET_MAD": {"cell_angstrom": [[2.926, 5.852, 0.0], [-8.779, 2.926, 0.0], [0.0, 0.0, 25.242]], "elements": ["C", "C", "C", "C", "C", "C", "C", "V", "V", "V", "V", "V", "V", "V", "C", "C", "C", "C", "C", "C", "C", "V", "V", "V", "V", "V", "V", "V", "C", "C", "C", "C", "C", "C", "C", "V", "V", "V", "V", "V", "V", "V", "C", "C", "C", "C", "C", "C", "C", "V", "V", "V", "V", "V", "V", "V", "Ni", "Ni", "Ni", "Ni", "Ni", "Ni", "Ni", "Ni", "Ni", "Ni", "Ni", "Ni", "Ni", "Ni", "Ni", "Ni", "Ni", "Ni", "Ni", "Ni", "Ni", "Ni", "Ni", "Ni", "Ni", "Ni", "Ni", "Ni", "Ni", "Ni", "Ni", "Ni", "Ni", "Ni", "Ni", "Ni", "Ni", "Ni", "Ni", "Ni", "Ni", "Ni", "Ni", "Ni", "Ni", "Ni", "Ni", "Ni"], "positions_angstrom": [[-4.39, 4.389, 5.5], [-4.39, 7.315, 5.5], [-1.464, 4.389, 5.5], [-1.464, 7.315, 5.5], [-7.316, 4.389, 5.5], [1.462, 4.389, 5.5], [-1.464, 1.463, 5.5], [-5.853, 2.926, 5.676], [-5.853, 5.852, 5.676], [-2.927, 2.926, 5.676], [-2.927, 5.852, 5.676], [2.926, 5.852, 5.676], [-0.0, 2.926, 5.676], [-0.0, 5.852, 5.676], [-5.852, 2.926, 7.616], [-5.852, 5.852, 7.616], [-2.926, 2.926, 7.616], [-2.926, 5.852, 7.616], [-0.0, 0.0, 7.616], [0.0, 2.926, 7.616], [-0.0, 5.852, 7.616], [-4.389, 4.389, 7.616], [-4.389, 7.316, 7.616], [-1.463, 4.389, 7.616], [-4.389, 1.463, 7.616], [-7.316, 4.389, 7.616], [1.463, 4.389, 7.616], [-1.463, 1.463, 7.616], [-4.388, 4.386, 9.665], [-4.394, 7.318, 9.662], [-1.464, 4.388, 9.664], [-4.39, 1.459, 9.666], [-7.313, 4.383, 9.661], [1.46, 4.387, 9.662], [-1.464, 1.462, 9.667], [-5.847, 2.922, 9.666], [-5.853, 5.854, 9.657], [-2.934, 2.919, 9.667], [-2.933, 5.86, 9.666], [-0.011, 0.004, 9.665], [-0.001, 2.919, 9.664], [0.006, 5.862, 9.665], [-5.862, 2.932, 12.017], [-5.855, 5.853, 11.989], [-2.919, 2.916, 12.035], [-2.93, 5.857, 11.96], [2.933, 5.844, 12.04], [-0.003, 2.923, 11.952], [-0.008, 5.864, 12.019], [-4.366, 4.402, 11.606], [-4.399, 7.313, 11.604], [-1.459, 4.395, 11.604], [-1.496, 7.302, 11.612], [-7.301, 4.396, 11.602], [1.43, 4.371, 11.602], [-1.434, 1.475, 11.615], [-0.451, 9.704, 13.74], [-2.242, 8.118, 13.769], [-3.883, 6.253, 13.714], [-2.741, 10.513, 13.641], [-4.398, 8.796, 13.602], [-6.057, 7.065, 13.624], [-4.913, 11.321, 13.707], [-6.563, 9.449, 13.777], [-8.354, 7.861, 13.736], [-7.061, 11.892, 13.647], [-0.012, 7.321, 13.582], [-1.738, 5.683, 13.655], [0.861, 10.149, 15.715], [-0.858, 8.425, 15.738], [-2.574, 6.729, 15.744], [-1.349, 10.858, 15.733], [-3.063, 9.189, 15.732], [-4.753, 7.47, 15.695], [-3.536, 11.618, 15.711], [-5.241, 9.908, 15.727], [-6.957, 8.171, 15.744], [-5.744, 12.343, 15.742], [-7.445, 10.628, 15.716], [-0.376, 6.02, 15.721], [-0.72, 4.674, 17.74], [0.499, 8.82, 17.74], [-1.208, 7.113, 17.74], [-2.915, 5.406, 17.74], [-1.696, 9.551, 17.74], [-3.402, 7.844, 17.74], [-5.109, 6.137, 17.74], [-3.89, 10.283, 17.74], [-5.597, 8.576, 17.74], [-7.304, 6.869, 17.74], [-6.085, 11.014, 17.74], [-7.792, 9.308, 17.74], [-0.395, 9.876, 19.742], [-2.102, 8.169, 19.742], [-3.809, 6.463, 19.742], [-2.59, 10.608, 19.742], [-4.296, 8.901, 19.742], [-6.004, 7.194, 19.742], [-4.784, 11.34, 19.742], [-6.491, 9.633, 19.742], [-8.198, 7.926, 19.742], [-6.979, 12.071, 19.742], [0.093, 7.438, 19.742], [-1.614, 5.731, 19.742]]}, "structure_relaxed_by_DFT": {"cell_angstrom": [[2.926, 5.852, 0.0], [-8.779, 2.926, 0.0], [0.0, 0.0, 25.242]], "elements": ["C", "C", "C", "C", "C", "C", "C", "V", "V", "V", "V", "V", "V", "V", "C", "C", "C", "C", "C", "C", "C", "V", "V", "V", "V", "V", "V", "V", "C", "C", "C", "C", "C", "C", "C", "V", "V", "V", "V", "V", "V", "V", "C", "C", "C", "C", "C", "C", "C", "V", "V", "V", "V", "V", "V", "V", "Ni", "Ni", "Ni", "Ni", "Ni", "Ni", "Ni", "Ni", "Ni", "Ni", "Ni", "Ni", "Ni", "Ni", "Ni", "Ni", "Ni", "Ni", "Ni", "Ni", "Ni", "Ni", "Ni", "Ni", "Ni", "Ni", "Ni", "Ni", "Ni", "Ni", "Ni", "Ni", "Ni", "Ni", "Ni", "Ni", "Ni", "Ni", "Ni", "Ni", "Ni", "Ni", "Ni", "Ni", "Ni", "Ni", "Ni", "Ni"], "positions_angstrom": [[-4.39, 4.389, 5.5], [-4.39, 7.315, 5.5], [-1.464, 4.389, 5.5], [-1.464, 7.315, 5.5], [-7.316, 4.389, 5.5], [1.462, 4.389, 5.5], [-1.464, 1.463, 5.5], [-5.853, 2.926, 5.676], [-5.853, 5.852, 5.676], [-2.927, 2.926, 5.676], [-2.927, 5.852, 5.676], [2.926, 5.852, 5.676], [-0.0, 2.926, 5.676], [-0.0, 5.852, 5.676], [-5.852, 2.926, 7.616], [-5.852, 5.852, 7.616], [-2.926, 2.926, 7.616], [-2.926, 5.852, 7.616], [0.0, 0.0, 7.616], [0.0, 2.926, 7.616], [0.0, 5.852, 7.616], [-4.389, 4.389, 7.616], [-4.389, 7.316, 7.616], [-1.463, 4.389, 7.616], [-4.389, 1.463, 7.616], [-7.316, 4.389, 7.616], [1.463, 4.389, 7.616], [-1.463, 1.463, 7.616], [-4.388, 4.39, 9.677], [-4.391, 7.317, 9.677], [-1.464, 4.389, 9.682], [-4.392, 1.462, 9.679], [-7.314, 4.389, 9.678], [1.46, 4.39, 9.678], [-1.462, 1.464, 9.678], [-5.851, 2.924, 9.623], [-5.854, 5.854, 9.62], [-2.929, 2.924, 9.619], [-2.927, 5.854, 9.629], [-0.003, 0.001, 9.619], [-0.0, 2.925, 9.63], [0.0, 5.855, 9.622], [-5.861, 2.927, 11.979], [-5.854, 5.854, 11.971], [-2.924, 2.919, 11.988], [-2.928, 5.857, 11.952], [2.933, 5.854, 11.988], [-0.003, 2.923, 11.949], [-0.005, 5.861, 11.99], [-4.38, 4.399, 11.605], [-4.4, 7.321, 11.609], [-1.465, 4.389, 11.618], [-1.475, 7.303, 11.612], [-7.304, 4.386, 11.611], [1.45, 4.382, 11.607], [-1.45, 1.476, 11.608], [-0.425, 9.7, 13.742], [-2.23, 8.129, 13.78], [-3.869, 6.248, 13.744], [-2.725, 10.518, 13.688], [-4.383, 8.789, 13.646], [-6.047, 7.048, 13.678], [-4.9, 11.317, 13.742], [-6.546, 9.432, 13.779], [-8.346, 7.86, 13.754], [-7.036, 11.879, 13.69], [0.002, 7.321, 13.639], [-1.728, 5.692, 13.685], [0.88, 10.147, 15.74], [-0.842, 8.425, 15.766], [-2.554, 6.73, 15.773], [-1.332, 10.846, 15.761], [-3.049, 9.183, 15.773], [-4.733, 7.461, 15.732], [-3.524, 11.612, 15.757], [-5.225, 9.901, 15.754], [-6.943, 8.164, 15.771], [-5.729, 12.341, 15.78], [-7.424, 10.617, 15.747], [-0.362, 6.016, 15.761], [-0.715, 4.661, 17.775], [0.504, 8.806, 17.775], [-1.203, 7.099, 17.775], [-2.91, 5.392, 17.775], [-1.691, 9.538, 17.775], [-3.398, 7.831, 17.775], [-5.105, 6.124, 17.775], [-3.885, 10.27, 17.775], [-5.592, 8.562, 17.775], [-7.299, 6.856, 17.775], [-6.08, 11.001, 17.775], [-7.787, 9.294, 17.775], [-0.39, 9.863, 19.777], [-2.097, 8.156, 19.777], [-3.804, 6.449, 19.777], [-2.585, 10.595, 19.777], [-4.292, 8.888, 19.777], [-5.999, 7.181, 19.777], [-4.779, 11.326, 19.777], [-6.486, 9.619, 19.777], [-8.193, 7.912, 19.777], [-6.974, 12.058, 19.777], [0.098, 7.425, 19.777], [-1.609, 5.718, 19.777]]}, "run_times": ["search of a film's placings with PET-MAD (104 atoms): 93 s on 16 vCPUs (AMD EPYC).", "r²SCAN+rVV10 relaxation of a slab (104 atoms): 379 s on 60 vCPUs (AMD EPYC).", "r²SCAN+rVV10 relaxation of a slab, 4 runs (48 to 56 atoms): 49 to 434 s each on 16 vCPUs (AMD EPYC, Intel Xeon)."]}